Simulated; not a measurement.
{"formula": "Zn2GaPN4", "space_group": "I-4", "property": "point defect", "of": {"defect": "Si on Ga's site"}, "method": {"name": "r²SCAN supercell at one k-point, searched from several starting structures in PBEsol, corrected for its size, and set against HSE06's band edges", "program": "VASP 6.6.1, with our DFT code for the band edges and the permittivity, and pydefect 0.10.1 for the correction", "known_error": "Twenty donors' levels were 0.15 eV from measured ones on average, but the seven deeper than 0.1 eV were 0.4 off and the worst 1.4; formation energies were 0.5 eV off for Schottky and Frenkel pairs, nearly all in halides, and a like calculation of neutral oxygen vacancies was 0.8 eV off."}, "notes": ["Charges from +1 to −1 were calculated, in a supercell of 80 atoms whose images lie 9.6 Å apart. There, at one mean-value k-point, away from Γ, VASP relaxed eight defect structures with PBEsol, and then, with r²SCAN, the best at each charge that the defect held. A relaxation stops, often at its first step in the second functional, once it is predicted to gain under 4 meV more in the first or 8 meV in the second, and that gain is counted. One that runs out of steps may have up to 50 meV left. The size correction (after Kumagai and Oba) uses a static permittivity of 9.9 to 10.0 by axis.", "The remaining notes are on the crystal's structure and ground state.", "The gap in r²SCAN is typically 20 to 30% too narrow, by our tests."], "caution": "Some of these results are doubtful; see the notes after them.", "values": {"host_band_gap_eV": 3.88, "stable_charges": [1, 0], "transition_levels": [{"charges": "+1/0", "above_valence_band_eV": 3.84, "below_conduction_band_eV": 0.04, "kind": "shallow donor"}], "formation_energy_with_fermi_level_at_valence_band_top_eV": {"+1": -1.69, "0": 2.15}, "formation_energy_with_fermi_level_in_mid_gap_eV": 0.25, "growth_for_these_energies": {"chemical_potentials_from_elements_at_0_K_eV": {"Si": -2.02, "Ga": -0.39}, "in_equilibrium_with": ["elemental Zn", "solid GaN from the Materials Project", "solid Zn₃P₂ from the Materials Project", "solid ZnSiN₂ from the Materials Project"]}}, "structure": {"cell": {"a": 4.471, "c": 8.479}, "sites": [["Zn", "2a", 0, 0, 0], ["Zn", "2c", 0, 0.5, 0.25], ["Ga", "2b", 0, 0, 0.5], ["P", "2d", 0, 0.5, 0.75], ["N", "8g", 0.2047, 0.7216, 0.6363]], "relaxed_in": "r²SCAN", "starting_structure": "a calculated one from the Alexandria database"}, "ground_state": {"method": "r²SCAN", "program": "our DFT code", "energy_above_hull_meV_per_atom": 12, "magnetic_order": "none"}, "notes_on_the_results": {"notes": ["Aligned by the mean electrostatic potential, HSE06's valence-band top lies 0.68 eV below r²SCAN's, and its conduction-band bottom 0.31 eV above r²SCAN's, whose gap is 2.89 eV with the supercell's settings. Unless it is said below, a deep level stays put while those edges move, so its depth changes by that edge's shift.", "The level (+1/0) is shallow: no deeper state of its electron was found by a search that began in PBEsol, and a hydrogen-like model with a calculated band mass of 0.3 free-electron masses binds it by roughly 0.041 eV.", "At a charge of +1, it has 4 N at 1.77 Å, where Ga had 4 N at 1.93 Å.", "By these energies the crystal can't form from N₂ at 1000 K and 1 bar (−1.03 eV for N), so the growth that needs the least of that gas is taken, whether or not it is the best.", "At a charge of −1 the extra electrons spread widely from each of the search's usual starting structures that settled in PBEsol, whose conduction band lies too low. So three distorted starting structures were relaxed again at a k-point where that band lies 0.96 eV higher. The lowest structure that kept those electrons localised was relaxed in r²SCAN at the usual k-point, and kept them there too.", "With the Fermi level at the valence-band top, the formation energy is 7.46 eV at a charge of −1. By these runs that charge is never stable, and in a larger cell the defect may not keep it.", "With the Fermi level less than 1.69 eV above the valence-band top its energy is below zero, so it would form until it had pushed the Fermi level back.", "Only the nearest neighbours are listed, so longer bonds may be left out. HSE06 often makes so wide a gap too narrow, by a few tenths of an eV or, in the widest, by over 2 eV, so levels may lie further from one edge or both than is given, and one just inside the true gap may be missed. The edges' error also passes into the formation energies of charged states, and of those with a shallow or localised carrier.", "The remaining notes are on the crystal's structure and ground state.", "The crystal lies 12 meV per atom above another structure of this formula, one from our own calculations in space group Pc."]}, "run_times": {"this_property": ["Our DFT code, r²SCAN single point (8 atoms, 5×5×5 k-mesh): 6 s on 4 vCPUs (AMD EPYC).", "Our DFT code, HSE06 single point with band energies (8 atoms, 5×5×5 k-mesh, bands at 3 k-points): 32 s on 16 vCPUs (AMD EPYC).", "Our DFT code, r²SCAN single point with band energies (8 atoms, 245 k-points, bands at 4 k-points): 9 s on 4 vCPUs (AMD EPYC).", "Our DFT code, r²SCAN DFPT Γ-point phonons, permittivity and Born charges with their ground state (8 atoms, 5×5×5 k-mesh, further k-points of its own for the field's response): 9 s on 16 vCPUs (AMD EPYC).", "pydefect, finite-size charge corrections, 8 runs: 2 to 3 s each on 4 vCPUs (AMD EPYC), summing to 19 s.", "Its runs, timed or not, include those on the perfect crystal, and any on an element, but not those behind its hull of competing phases."]}}